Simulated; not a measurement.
{"formula": "Cs2NiO2", "space_group": "I4/mmm", "property": "orbital make-up of the electronic states", "method": {"name": "r²SCAN+U+rVV10 (U = 2.4 eV on Ni), with Löwdin's projections of the states", "program": "our DFT code", "known_error": "In our tests on eleven compounds of Cr to Ni, VASP's U, which acts on other orbitals than our DFT code's, gave the d states 1 to 9 points more of the valence edge, in one made the lowest empty state another band's, and moved the d states' centre up by up to 0.4 eV and the anion's p down by up to 0.6 in the five where those were compared, while another choice of orbitals often changes a share by 10 to 60% of itself."}, "notes": ["Our DFT code projects the states on free atoms' orbitals, made orthogonal by Löwdin's method, and our own script averages over energy, so counts and shares are approximate.", "A shell's centre is the mean energy of the middle 80% of its filled states, over all its element's atoms, and its marks are the means around their 10% and 90% points. Its count includes its share of the bonds, so a formally empty shell has one too.", "What a shell has below the lowest energy that is counted, as in the 2s bands of N, O and F, is left out, so its count can be short.", "Energies are from the valence-band top, and states are counted down to −12 eV, or −17 for Cs 5p. A shell may have gaps between its marks, so its centre is a mean and needn't be a level. Weight in a distant band can pull a mark far out, and the centre too.", "The U lowers the filled states of the shell that it acts on and raises the empty ones, so these figures depend on its size.", "The shares of the highest filled and the lowest empty state are means over any states that are degenerate with them. Those within 0.3 eV can differ, since a flatter band nearby can outweigh that state.", "The rest of the states lies in shells that aren't named, such as most elements' outer s, or in no orbital, as between the atoms. Most metals' empty p shells aren't projected on, so their neighbours' counts and shares take in part of that weight.", "The empty d shell of Cs isn't projected on, so the other atoms' shares take in part of that weight.", "These states are calculated without spin–orbit coupling, which would split Cs 5p.", "The remaining notes are on the crystal's structure and ground state.", "In our tests on oxides, the gap in r²SCAN with a U missed measured ones by 0.5 eV on average, and was about as often too wide as too narrow.", "r²SCAN+U+rVV10 can choose the wrong magnetic order, or give one to a crystal that really has none."], "values": {"filled_shells": {"Cs 5p": {"electrons_per_atom": 5.9, "centre_eV": -7.18, "lower_mark_eV": -7.7, "upper_mark_eV": -6.6}, "Ni 3d": {"electrons_per_atom": 8.2, "centre_eV": -2.35, "lower_mark_eV": -4.6, "upper_mark_eV": -0.6}, "O 2p": {"electrons_per_atom": 5.2, "centre_eV": -1.3, "lower_mark_eV": -4.0, "upper_mark_eV": -0.1}}, "shares_within_0.3_eV_of_the_valence_band_top_percent": {"O 2p": 69, "Ni 3d": 22, "the rest": 9}, "shares_within_0.3_eV_of_the_conduction_band_bottom_percent": {"Ni 3d": 65, "O 2p": 30, "the rest": 4}, "shares_of_the_highest_filled_state_percent": {"O 2p": 76, "Ni 3d": 19, "the rest": 5}, "shares_of_the_lowest_empty_state_percent": {"Ni 3d": 67, "O 2p": 27, "the rest": 6}}, "structure": {"cell": {"a": 4.336, "c": 13.553}, "sites": [["Cs", "4e", 0, 0, 0.3477], ["Ni", "2a", 0, 0, 0], ["O", "4e", 0, 0, 0.1248]], "relaxed_in": "r²SCAN+U+rVV10 (U = 2.4 eV on Ni)", "starting_structure": "a calculated one from the Materials Project"}, "ground_state": {"method": "r²SCAN+U+rVV10", "program": "our DFT code", "energy_above_hull_meV_per_atom": 0, "magnetic_order": "antiferromagnetic"}, "notes_on_the_results": {"notes": ["The highest energy at which Cs 5p holds most of the states is −6.64 eV, and the next band begins 2.00 eV above that."]}, "run_times": {"this_property": ["Our DFT code, r²SCAN+U+rVV10 single point with density of states (10 atoms, 108 k-points, 1,372-point k-mesh for the density of states, spin-polarised): 40 s on 16 vCPUs (AMD EPYC)."]}}